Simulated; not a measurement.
{"formula": "C12H12BrP", "space_group": "C2/m", "property": "refractive index and optical absorption", "method": {"name": "r²SCAN+rVV10 by independent particles, moved to HSE06's gap, without excitons, local fields, phonons or spin–orbit coupling", "program": "dft", "known_error": "In our tests on three crystals of molecules or rare-gas atoms the refractive index was 6 to 9% too high, partly because their relaxed cells are denser than the measured ones."}, "notes": ["Local fields, which are strong in a molecule or a molecular ion, would lower the index most along its bonds, and can halve the birefringence.", "The onsets rest on HSE06's gap, which is too narrow in such crystals, and leave out excitons, which lower a real edge and so take back much of that error, or reverse it. In our two tests, that gap lay 0.3 and 0.4 eV above the measured edge of absorption.", "The remaining notes are on the crystal's structure and ground state.", "In a crystal of molecules, the gap in r²SCAN+rVV10 was typically 35 to 45% narrower than by G₀W₀ in our tests."], "caution": "Some of these results are doubtful; see the notes after them.", "structure": {"cell": {"a": 16.668, "b": 7.392, "c": 9.522, "beta": 105.47}, "sites": [["C", "4i", 0.0755, 0, 0.2674], ["C", "4i", 0.0766, 0, 0.6666], ["C", "4i", 0.2591, 0, 0.7875], ["C", "4i", 0.3913, 0, 0.036], ["C", "8j", 0.038, 0.1637, 0.2851], ["C", "8j", 0.0382, 0.1644, 0.6816], ["C", "8j", 0.1421, 0.3367, 0.0256], ["C", "8j", 0.2085, 0.3357, 0.15], ["H", "4i", 0.136, 0, 0.245], ["H", "4i", 0.4437, 0, 0.1322], ["H", "8j", 0.0693, 0.2903, 0.2771], ["H", "8j", 0.0673, 0.2909, 0.6639], ["H", "8j", 0.1159, 0.21, 0.9768], ["H", "8j", 0.1797, 0.1615, 0.5494], ["H", "8j", 0.2348, 0.2093, 0.2], ["P", "4i", 0.1752, 0, 0.6251], ["Br", "4i", 0.3228, 0, 0.4513]], "relaxed_in": "r²SCAN+rVV10", "starting_structure": "a measured one from the Crystallography Open Database"}, "values": {"refractive_index_at_long_wavelengths": 1.82, "electronic_permittivity": 3.32, "refractive_index_at_589_nm": 1.88, "refractive_index_at_589_nm_by_polarisation": {"at 4° from c": 1.74, "nearly perpendicular to the bc plane": 1.9, "along b": 1.98}, "birefringence_at_long_wavelengths": 0.215, "birefringence_at_589_nm": 0.242, "abbe_number": 20, "onset_of_direct_absorption_at_1_per_μm_eV": 4.01, "onset_above_band_gap_eV": 0.03, "onset_of_direct_absorption_at_10_per_μm_eV": 4.44, "direct_absorption_at_589_nm_per_μm": 0, "efficiency_of_an_ideal_solar_cell_0.5_μm_thick_by_direct_absorption_percent": 0.0}, "ground_state": {"method": "r²SCAN+rVV10", "program": "dft", "energy_above_hull_meV_per_atom": 174, "magnetic_order": "none"}, "notes_on_the_results": {"notes": ["Every transition is moved up by 0.79 eV, which makes the least direct gap 3.98 eV, as in HSE06. That is also its band gap.", "The transition across r²SCAN+rVV10's least direct gap, at Γ, is forbidden or nearly so: its Kane energy 2|p|²/m is under 0.01 eV. The first transition at that point whose mean Kane energy is 1 eV or more lies 1.19 eV higher.", "Some polarisation reaches 1 per μm at 3.99 eV, and at 4.23 eV all of them do, a spread of 0.24 eV. The first polarisation lies along b and the last at 20° from a, 90° apart.", "Up to 11 eV, the mean ε₂, smoothed by 0.1 eV, has peaks of 0.88 at 4.4 eV, 4.4 at 5.4 eV and 5.5 at 6.2 eV.", "Spin–orbit coupling, which is left out, narrows the band gap by 0.07 eV, and may move the onsets by as much."]}, "run_times": {"this_property": ["HSE06 single point with band energies (52 atoms, 15 k-points, bands at 5 k-points): 28 s on 16 vCPUs (AMD EPYC).", "r²SCAN+rVV10 single point with independent-particle optics (52 atoms, 36 k-points, 204 bands, k·p interpolation between the k-points): 35 s on 16 vCPUs (AMD EPYC).", "r²SCAN+rVV10 single point with independent-particle optics (52 atoms, 36 k-points, 1 k-point for the optics, 75 empty bands): 23 s on 16 vCPUs (AMD EPYC).", "Together these used 23 vCPU-minutes."]}}